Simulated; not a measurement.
{"subject": "A step of wet etching: the Ge–Si bond of Ge(SiH₃)₃–SiH₃, attacked in water by water, helped by H₃PO₄, with 3 further water molecules", "context": "The cluster is a free molecule that stands for one site of SiGe, with no lattice to hold it. The etchant is met in hot phosphoric acid. Clusters and etchants are crossed systematically, so this needn't be a workable etch, and one step's rate isn't a film's etch rate.", "cluster_smiles": "[SiH3][Ge:1]([SiH3])([SiH3])[SiH3:2]", "etchant_smiles": "[OH2:3].OP(O)(O)=O", "numbered_atoms": "1 is the centre, 2 leaves it, and 3 or an atom like it attacks. Protons on N, O, S and halogens are free to move, so the names are of the starting forms.", "total_charge": 0, "method": {"search": "A learned potential (OrbMol-v2), with a correction for the solvent that we fitted to DFT, searched at random for the complexes, intermediates and saddles, with protons passing directly or by way of the other molecules. It kept only paths on which the named etchant breaks the named bond, though a water may bind the centre too, and which leave the cluster's other bonds whole. So an attack by another of the molecules, on another bond or on a capping group may be faster. Most of that search ran on a quicker network that we taught to copy the potential, which then refined the lowest. All structures are closed shells, so no path by way of radicals, or of the solid's own electrons and holes, was searched.", "structures_and_vibrations": "B3LYP-D4 in PySCF, in a C-PCM continuum of water with SMD's radii (but at least 2 Å for metals), then converged the lowest candidates, followed each saddle downhill to both its ends by relaxations in short steps, and gave the vibrations, by differences of its forces. Its basis is def2-SVP on H to F, and def2-TZVP on heavier atoms without the main groups' f functions, with diffuse functions on N, chalcogens and halogens. Every structure, vibration and energy here is from DFT or beyond. ", "energies": "Final energies are single points by PySCF, in the def2-TZVPD basis with density fitting, in SMD's continuum of water at 25 °C, with SMD18's radii for Br and I and at least 2 Å for each metal. Elements past Kr have def2's scalar-relativistic core potentials, and there is no other relativity, no spin–orbit coupling and no counterpoise correction. The second continuum is C-PCM, with 1.2 times the van der Waals radii (1.32 Å for H, and at least 2.4 Å for metals) and no surface tensions. The values in a vacuum are on the same structures. There most ions with two or more negative charges don't bind their last electrons, which only the basis holds in. CCSD(T) is a composite estimate of its basis limit in a vacuum, with ωB97M-V's solvation energy added: Hartree–Fock in quadruple zeta, MP2's correlation extrapolated from triple and quadruple zeta (both by PySCF), and Psi4's DLPNO-CCSD(T) less its local MP2 in triple zeta, with its normal cut-offs, but for a tight one on pairs and looser ones on triples. The bases are jun-cc-pV(n+d)Z for H, B to F and Al to Cl, cc-pwCVnZ for the d block, and aug-cc-pwCVnZ less its highest diffuse shell for the heavier p block, with core potentials from Cu on. The d block's outer cores and the heavier p block's d shells are correlated, and other cores are frozen. On 14 small reactions of ours, the local approximation was 0.014 eV (0.6% of their mean size) from canonical CCSD(T) on average, and at most 0.04 eV (3%), and bound every complex a little too weakly.", "charges_and_bond_orders": "Charges, Wiberg's bond orders (both in intrinsic atomic orbitals) and frontier levels are ωB97M-V's in SMD. Atoms are numbered by their lines in that point's own structure, and angles are in degrees.", "free_energies": "A free energy adds to each method's energy the zero-point and thermal terms of a rigid rotor and harmonic oscillator, with Grimme's free-rotor entropy for soft modes, at 1 mol/L. Each state is the lowest arrangement that was found for it, with no symmetry number or entropy of conformers, so values are for one bond. Changes of conformer and of hydrogen bonds, the moves of protons away from an intermediate's centre or within the reactants' and products' complexes, and a metal's uptake of water are all taken to be fast.", "barriers_and_rates": "The barrier is the largest rise in free energy along the path, from the separate reactants, their complex, or any intermediate that is reached before that rise's top. B3LYP-D4, with estimated thermal terms, judges which minima off the path are so reached. But where such a minimum seemed deep enough to raise the barrier, and its way in lay within about 30 kJ/mol of that top, ωB97M-V at 25 °C settles it for all methods. Every method's barrier is along the path that is lowest by ωB97M-V, which needn't be its own lowest. Rates are Eyring's, with no tunnelling or recrossing. The continuum is that of pure water at 25 °C at every temperature, which is a rough stand-in for a hot or concentrated bath, and its own entropy is counted in the energy. Bringing molecules together costs a gas's entropy here, so a barrier from the separate reactants probably grows too fast with temperature, by roughly 15 kJ/mol in 100 K, and these rates give no reliable activation energy."}, "known_errors": "These calculations missed their check against measurements, in every method. On 31 measured rates of molecules in water, ωB97M-V's barriers are 13 kJ/mol (17%) off on average, which is over a hundredfold in rate. It orders 49 of 53 clearly different pairs of molecules' rates rightly, but its differences are about as far off as the measured ones are large. Against 19 etch rates of Si, Ge and their compounds, each taken as one site's barrier, it's 27 kJ/mol (30%) off, and orders only 16 of 21 clear pairs rightly, so it doesn't predict selectivities. Its 22 activation energies are 30 kJ/mol (51%) too low on average. No molecule tested an oxidation, fluoride's attack on Si, or any bond of Si or Ge but Si–O, and nothing tested HfO₂, ZrO₂, a low-k film or any III–V compound but AlN. For bonds of Ge, ωB97M-V rightly makes SiGe slower than Si in TMAH, but with a barrier 40 kJ/mol (46%) too high. That of Ge in H₂O₂ is 57 (83%) too high, which wrongly makes it slower than Si there, though it really etches far faster. Water's own path also runs in such a bath, so a barrier above water's doesn't mean that this etchant slows the step. In our own tests, three new searches in place of the one, with an earlier and less thorough way of following them up, moved 102 barriers by 4 kJ/mol (6%) on average, 13 of them by over 10, and by at most 26. Converging and vibrating the structures again in a triple-zeta basis on every atom moved 21 smaller cases' barriers by 1.2 kJ/mol (1.4%) on average, and by at most 4. The forces leave out the grid's response. Adding it, on a finer grid, moved 34 structures' free energies by 0.3 kJ/mol on average (0.4% of a typical barrier), and by at most 3.", "separate_reactants": {"about": "The zero of every level is the cluster alone at 1 mol/L, and the etchant together with its waters at 1 mol/L, each in the continuum.", "cluster": {"centre": "Ge2", "centre's_charge": -0.31, "centre's_neighbours": [{"atoms": "Ge2–Si5", "group": "SiH₃, which leaves", "length_ang": 2.39, "bond_order": 0.98, "charge": 0.46}, {"atoms": "Ge2–Si1", "group": "SiH₃", "length_ang": 2.391, "bond_order": 0.98, "charge": 0.46, "angle_from_the_leaving_atom": 109}, {"atoms": "Ge2–Si3", "group": "SiH₃", "length_ang": 2.39, "bond_order": 0.98, "charge": 0.46, "angle_from_the_leaving_atom": 110}, {"atoms": "Ge2–Si4", "group": "SiH₃", "length_ang": 2.39, "bond_order": 0.98, "charge": 0.46, "angle_from_the_leaving_atom": 110}], "highest_filled_eV": -9.599, "lowest_empty_eV": 0.896}, "etchant_with_its_waters": {"molecules": "H₃PO₄ + 4 H₂O", "highest_filled_eV": -11.133}}, "mechanism": "direct: no adduct of the new group was found to lie on the path", "lowest_path_found": [{"point": "the reactants' complex", "molecules": "GeSi₄H₁₂ + H₃PO₄ + 4 H₂O", "free_energy_at_25_C_kJ_per_mol": {"ωB97M-V": 34.2, "PBE0-D3(BJ)": 36.4, "r²SCAN-D4": 38.1, "LC-ωPBE-D3(BJ)": 34.0, "ωB97M-V in C-PCM": 44.2}, "energy_without_thermal_terms_by_ωB97M-V_kJ_per_mol": -28.3, "centre": "Ge2", "centre's_charge": -0.3, "centre's_neighbours": [{"atoms": "Ge2–Si5", "group": "SiH₃, which leaves", "length_ang": 2.392, "bond_order": 0.99, "charge": 0.45}, {"atoms": "Ge2–Si1", "group": "SiH₃", "length_ang": 2.39, "bond_order": 0.98, "charge": 0.45, "angle_from_the_leaving_atom": 108}, {"atoms": "Ge2–Si3", "group": "SiH₃", "length_ang": 2.394, "bond_order": 0.98, "charge": 0.46, "angle_from_the_leaving_atom": 107}, {"atoms": "Ge2–Si4", "group": "SiH₃", "length_ang": 2.392, "bond_order": 0.98, "charge": 0.47, "angle_from_the_leaving_atom": 107}]}, {"point": "saddle 1", "what": "Between the two ends of its descents, Ge2–O13 forms, Ge2–Si5 breaks and H30 moves from O9 to Si5.", "unstable_mode_per_cm": "1182i", "that_mode_mostly_changes": ["O9–H30", "Si5–H30"], "free_energy_at_25_C_kJ_per_mol": {"ωB97M-V": 199.2, "PBE0-D3(BJ)": 199.8, "r²SCAN-D4": 192.0, "LC-ωPBE-D3(BJ)": 200.5, "ωB97M-V in C-PCM": 205.1}, "energy_without_thermal_terms_by_ωB97M-V_kJ_per_mol": 154.1, "centre": "Ge2", "centre's_charge": -0.1, "centre's_neighbours": [{"atoms": "Ge2–Si5", "group": "SiH₄, which leaves", "length_ang": 2.666, "bond_order": 0.47, "charge": 0.57}, {"atoms": "Ge2–Si1", "group": "SiH₃", "length_ang": 2.392, "bond_order": 0.96, "charge": 0.49, "angle_from_the_leaving_atom": 95}, {"atoms": "Ge2–Si3", "group": "SiH₃", "length_ang": 2.399, "bond_order": 0.95, "charge": 0.5, "angle_from_the_leaving_atom": 121}, {"atoms": "Ge2–Si4", "group": "SiH₃", "length_ang": 2.4, "bond_order": 0.95, "charge": 0.48, "angle_from_the_leaving_atom": 90}, {"atoms": "Ge2–O13", "group": "OH₂", "length_ang": 2.953, "bond_order": 0.04, "charge": -0.77, "hydrogen_bonds_accepted": 0, "angle_from_the_leaving_atom": 154}], "other_changing_bonds": [{"atoms": "Si5–H30", "length_ang": 1.742, "bond_order": 0.4}, {"atoms": "O9–H30", "length_ang": 1.447, "bond_order": 0.2}]}, {"point": "the products' complex", "molecules": "GeSi₃H₁₀O + H₃PO₄ + SiH₄ + 3 H₂O", "free_energy_at_25_C_kJ_per_mol": {"ωB97M-V": 48.3, "PBE0-D3(BJ)": 59.8, "r²SCAN-D4": 54.0, "LC-ωPBE-D3(BJ)": 53.9, "ωB97M-V in C-PCM": 59.8}, "energy_without_thermal_terms_by_ωB97M-V_kJ_per_mol": -1.8, "centre": "Ge2", "centre's_charge": 0.29, "centre's_neighbours": [{"atoms": "Ge2–Si5", "group": "SiH₄, which leaves", "length_ang": 5.079, "bond_order": 0, "charge": 0.57}, {"atoms": "Ge2–Si1", "group": "SiH₃", "length_ang": 2.403, "bond_order": 0.97, "charge": 0.44}, {"atoms": "Ge2–Si3", "group": "SiH₃", "length_ang": 2.401, "bond_order": 0.96, "charge": 0.44}, {"atoms": "Ge2–Si4", "group": "SiH₃", "length_ang": 2.404, "bond_order": 0.97, "charge": 0.45}, {"atoms": "Ge2–O6", "group": "OH", "length_ang": 1.879, "bond_order": 0.67, "charge": -0.77, "hydrogen_bonds_accepted": 2}]}], "barrier": {"at_25_C_kJ_per_mol": {"ωB97M-V": 199.2, "PBE0-D3(BJ)": 199.8, "r²SCAN-D4": 192.0, "LC-ωPBE-D3(BJ)": 200.5, "ωB97M-V in C-PCM": 205.1}, "range_over_the_methods_kJ_per_mol": 13.1, "that_range_as_percent_of_ωB97M-V's_barrier": 7, "by_ωB97M-V_it_runs": "from the separate reactants to saddle 1", "its_parts_by_ωB97M-V_kJ_per_mol": {"energy_in_a_vacuum": 134.5, "the_continuum": 19.6, "zero_point_energy": -8.2, "thermal_enthalpy": 3.2, "minus_T_times_entropy": 50.1}, "the_same_rise_by_the_structures'_B3LYP-D4_kJ_per_mol": 196.5}, "rates": [{"celsius": 25, "barrier_by_ωB97M-V_kJ_per_mol": 199.2, "log10_of_the_rate_per_second_with_1_mol_per_L_of_etchant": {"ωB97M-V": -22.1, "PBE0-D3(BJ)": -22.2, "r²SCAN-D4": -20.8, "LC-ωPBE-D3(BJ)": -22.3, "ωB97M-V in C-PCM": -23.1}, "log10_of_the_dilute_rate_constant_from_the_separate_reactants_by_ωB97M-V_L_per_mol_s": -22.1}, {"celsius": 80, "barrier_by_ωB97M-V_kJ_per_mol": 208.7, "log10_of_the_rate_per_second_with_1_mol_per_L_of_etchant": {"ωB97M-V": -18.0, "PBE0-D3(BJ)": -18.1, "r²SCAN-D4": -16.9, "LC-ωPBE-D3(BJ)": -18.2, "ωB97M-V in C-PCM": -18.9}}, {"celsius": 160, "barrier_by_ωB97M-V_kJ_per_mol": 222.1, "log10_of_the_rate_per_second_with_1_mol_per_L_of_etchant": {"ωB97M-V": -13.8, "PBE0-D3(BJ)": -13.9, "r²SCAN-D4": -13.0, "LC-ωPBE-D3(BJ)": -14.0, "ωB97M-V in C-PCM": -14.5}}], "net_reaction": {"about": "That bond's reaction with the neutral reagent, between separate molecules in the continuum with no explicit water, each at 1 mol/L but for water, which is pure. Against eight measured equilibria, ωB97M-V's net reactions are 28 kJ/mol (109%) too favourable for the four in which HF replaces a borate's OH, and 6 (47%) off on average for the rest.", "smiles": "O + [SiH3][Ge]([SiH3])([SiH3])[SiH3] >> [OH][Ge]([SiH3])([SiH3])[SiH3] + [SiH4]", "free_energy_at_25_C_kJ_per_mol": {"ωB97M-V": 16.4, "PBE0-D3(BJ)": 32.1, "r²SCAN-D4": 20.3, "LC-ωPBE-D3(BJ)": 28.1, "CCSD(T)": 25.6, "ωB97M-V in C-PCM": 15.9}, "energy_without_thermal_terms_by_ωB97M-V_kJ_per_mol": 36.0}, "other_saddles_or_held_points": {"about": "These are the structures' own B3LYP-D4 energies, with no thermal terms, above the reactants' complex. None is on the paths above.", "list": [{"between": ["the products' complex", "a side reaction's product"], "is_a_saddle": true, "energy_kJ_per_mol": 111.0, "changing_bonds_ang": ["Ge–O 2.29", "Ge–O 2.22"]}, {"between": ["the reactants' complex", "a side reaction's product"], "is_a_saddle": true, "energy_kJ_per_mol": 173.4, "changing_bonds_ang": ["Ge–Si 2.65", "Ge–H 1.85", "Si–O 2.83", "O–H 1.47"]}, {"between": ["the reactants' complex", "an intermediate with the bond broken and a new group on the centre"], "is_a_saddle": true, "energy_kJ_per_mol": 193.2, "changing_bonds_ang": ["Ge–Si 3.35", "Ge–O 2.01"]}, {"between": ["the products' complex", "an intermediate with the bond broken and a new group on the centre"], "is_a_saddle": true, "energy_kJ_per_mol": 197.4, "changing_bonds_ang": ["Si–H 2.02", "O–H 1.17", "O–H 1.25", "O–H 1.11"]}]}, "starts_in_the_search": 8570, "series": ["Ge–SiH₃, with H or SiH₃ on the centre, in which what changes is the number of SiH₃ groups on the centre", "Ge–SiH₃, with OH or SiH₃ on the centre, in which what changes is the number of SiH₃ groups on the centre", "Ge–SiH₃, with F or SiH₃ on the centre, in which what changes is the number of SiH₃ groups on the centre", "Ge–SiH₃, with SiH₃ or OSiH₃ on the centre, in which what changes is the number of OSiH₃ groups on the centre", "Ge(SiH₃)₃–SiH₃ with each etchant"], "structures_ang": {"the separate cluster": ["Si 1.268 1.819 0.888", "Ge 0.002 -0.004 -0.002", "Si 0.537 -2.006 1.189", "Si -2.330 0.462 0.237", "Si 0.527 -0.278 -2.317", "H 2.724 1.554 0.752", "H 0.945 3.075 0.163", "H 0.954 2.010 2.329", "H 1.985 -2.316 1.057", "H 0.217 -1.847 2.632", "H -0.244 -3.152 0.654", "H -2.687 1.705 -0.496", "H -3.142 -0.658 -0.306", "H -2.676 0.644 1.672", "H -0.240 -1.415 -2.892", "H 1.978 -0.551 -2.487", "H 0.184 0.956 -3.072"], "the reactants' complex": ["Si 0.734 -1.008 -1.725", "Ge 2.278 0.809 -1.550", "Si 3.698 0.503 0.354", "Si 1.154 2.921 -1.534", "Si 3.677 0.760 -3.489", "O -2.855 0.067 -0.222", "O 0.948 1.846 2.328", "P -0.225 1.008 2.012", "O -0.596 1.072 0.489", "O -1.493 1.475 2.832", "O 0.049 -0.500 2.384", "O -1.924 -2.231 2.172", "O -2.570 -2.716 -0.436", "O -3.573 -0.093 2.488", "H 1.277 -2.032 -2.659", "H 0.503 -1.668 -0.417", "H -0.566 -0.542 -2.270", "H 4.050 1.806 0.973", "H 3.053 -0.361 1.373", "H 4.960 -0.158 -0.077", "H 1.894 3.856 -2.426", "H -0.225 2.786 -2.069", "H 1.104 3.532 -0.185", "H 4.389 -0.542 -3.590", "H 4.696 1.843 -3.433", "H 2.875 0.947 -4.729", "H -3.344 0.087 0.627", "H -2.743 -0.892 -0.410", "H -0.703 -1.162 2.272", "H -1.484 0.652 0.196", "H -2.325 0.912 2.737", "H -2.118 -2.521 1.246", "H -1.818 -3.037 2.699", "H -3.397 -3.200 -0.589", "H -1.916 -3.142 -1.014", "H -3.143 -0.980 2.543", "H -4.323 -0.098 3.101"], "saddle 1": ["Si -2.288 -1.311 0.638", "Ge -1.238 0.454 1.864", "Si -0.909 2.567 0.776", "Si -1.914 0.721 4.151", "Si 0.830 -1.028 2.660", "O 2.098 0.185 -4.327", "O 2.012 1.254 -1.871", "P 1.764 0.240 -0.794", "O 1.661 0.778 0.630", "O 2.918 -0.855 -0.767", "O 0.401 -0.543 -1.029", "O 3.674 -1.714 -3.150", "O -4.092 1.209 1.785", "O -0.030 -1.325 -3.506", "H -1.363 -2.464 0.524", "H -2.673 -0.820 -0.705", "H -3.499 -1.738 1.381", "H -2.161 3.341 0.972", "H -0.664 2.388 -0.672", "H 0.209 3.291 1.422", "H -2.846 -0.374 4.512", "H -2.576 2.039 4.300", "H -0.724 0.667 5.037", "H 1.446 -1.956 1.692", "H -0.161 -1.756 3.489", "H 1.810 -0.329 3.517", "H 2.082 0.720 -3.488", "H 2.212 0.805 -5.061", "H 0.232 -0.864 -1.970", "H 0.627 0.248 1.493", "H 3.225 -1.178 -1.671", "H 4.625 -1.598 -3.303", "H 3.231 -1.058 -3.740", "H -4.689 0.929 1.074", "H -4.100 2.178 1.734", "H 0.691 -0.838 -3.974", "H 0.178 -2.265 -3.624"], "the products' complex": ["Si -0.841 -4.372 0.464", "Ge 0.121 -2.173 0.329", "Si 0.671 -1.221 2.463", "Si 1.896 -2.078 -1.291", "Si -2.753 1.414 2.489", "O -1.238 -1.087 -0.382", "O -0.851 1.685 -2.934", "P -0.100 2.062 -1.612", "O 1.253 1.265 -1.697", "O -0.902 1.487 -0.386", "O 0.046 3.534 -1.476", "O 1.904 4.352 0.368", "O 2.888 1.821 0.226", "O -1.527 -0.802 -3.075", "H 0.151 -5.286 1.086", "H -1.177 -4.860 -0.898", "H -2.072 -4.339 1.293", "H -0.523 -1.209 3.345", "H 1.737 -2.049 3.084", "H 1.168 0.167 2.284", "H 1.336 -1.812 -2.638", "H 2.542 -3.416 -1.286", "H 2.908 -1.058 -0.934", "H -3.317 2.527 1.687", "H -3.483 1.324 3.779", "H -2.913 0.136 1.755", "H -1.318 1.664 2.759", "H -2.082 -1.217 0.082", "H -1.105 0.699 -3.040", "H 1.901 1.429 -0.925", "H -1.010 0.479 -0.366", "H 1.218 4.154 -0.316", "H 2.477 5.024 -0.032", "H 2.668 1.353 1.047", "H 2.624 2.766 0.382", "H -1.451 -1.034 -2.116", "H -0.845 -1.330 -3.519"]}, "run_times": ["search by a learned potential (OrbMol-v2) plus a model of solvation (37 atoms): 1,025 s on 32 vCPUs (AMD EPYC).", "convergence of saddles, with the descents to their ends, by B3LYP-D4 in C-PCM water, in PySCF, 5 runs (37 atoms): 1,607 to 5,013 s each on 16 vCPUs (AMD EPYC).", "relaxation of the lowest candidates by B3LYP-D4 in C-PCM water, in PySCF, 2 runs (37 atoms): 981 to 1,000 s each on 16 vCPUs (AMD EPYC).", "vibrations by B3LYP-D4 in C-PCM water, in PySCF, 6 runs (37 atoms): 738 to 1,618 s each on 32 vCPUs (AMD EPYC).", "def2-TZVPD single points in PySCF, in four functionals in SMD water, and in ωB97M-V also in C-PCM and a vacuum, 5 runs (37 atoms): 1,678 to 2,163 s each on 8 vCPUs (AMD EPYC, Intel Xeon).", "search by a learned potential (OrbMol-v2) plus a model of solvation, 3 runs (15 to 20 atoms): 30 to 636 s each on 16 vCPUs (AMD EPYC, Intel Xeon).", "relaxation of the lowest candidates by B3LYP-D4 in C-PCM water, in PySCF, 2 runs (17 to 20 atoms): 152 to 182 s each on 8 vCPUs (AMD EPYC).", "vibrations by B3LYP-D4 in C-PCM water, in PySCF, 3 runs (15 to 20 atoms): 193 to 343 s each on 16 vCPUs (AMD EPYC).", "search by a learned potential (OrbMol-v2) plus a model of solvation, 2 runs (3 to 5 atoms): 10 to 16 s each on 4 vCPUs (AMD EPYC).", "relaxation of the lowest candidates by B3LYP-D4 in C-PCM water, in PySCF, 3 runs (3 to 15 atoms): 15 to 122 s each on 4 vCPUs (AMD EPYC).", "vibrations by B3LYP-D4 in C-PCM water, in PySCF, 2 runs (3 to 5 atoms): 7 to 13 s each on 4 vCPUs (AMD EPYC).", "def2-TZVPD single points in PySCF, in four functionals in SMD water, and in ωB97M-V also in C-PCM and a vacuum, 5 runs (3 to 20 atoms): 18 to 464 s each on 4 vCPUs (AMD EPYC, Intel Xeon)."]}